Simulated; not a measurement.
{"material": "amorphous SiO₂/largely crystalline HfO₂ with an oxide layer of 75% Sn and 25% La", "family": "dipole layers between amorphous silica and largely crystalline hafnia", "design": {"dopant": "Sn", "codopant": "La", "share": 25}, "added_cations_1e14_per_cm2": {"La": 1.81, "Sn": 5.44}, "method": "Learned potentials made this structure. NEP89 quenched the two films, and PET-MAD relaxed them, and then, with every mass set to 25 u, melted the middle of the stack at 5000 K, held it at 3200 K for 4.5 ps, cooled it to 1400 K in 9 ps and then to 100 K, and relaxed it. r²SCAN at 500 eV (PAW, Γ point, dipole correction) then relaxed it for up to 12 steps, towards 0.12 eV/Å. Atoms tagged 0 stayed where the potentials put them, and those tagged 2 moved as one body. The undoped stacks' and crystalline oxides' values were calculated beforehand in the DFT code, with the same PAW files. A threshold shift is the vacuum step of a blank, which is the same stack with a layer of HfO₂, less this stack's.", "check_against_measurements": "This method missed its check: for six elements, differences between mean shifts were 0.32 V off, where 0.25 was allowed and predicting no change gives 0.44. That supports a large change's direction, and not its size. The other quantities are unchecked. No measured shift was compared for Sn.", "limits": "There is no silicon channel, gate metal or fixed charge, and the layer was put at the interface by hand. The potentials have no explicit long-range electrostatics. PET-MAD's energies favour large dipoles more than r²SCAN's do, so it probably exaggerates differences between layers. The slab's free faces can set its gap. The melt's height is fixed by an assumed volume for each oxide, which the added thickness mostly repeats.", "note": "This is one small glass. Its step scatters from glass to glass by 0.6 to 1.2 V, depending on the layer, so only the mean of many is a prediction. A state's shares are as the DFT code divides it among the atoms, and another division would give other shares.", "zero_of_the_shifts": "The blank only adds HfO₂ to HfO₂, which should shift nothing, yet its vacuum step lies 0.26 ± 0.05 V from that of the stack with no layer, for an unknown cause. So the zero of these shifts is unsure by about that much, and those from the blank were mostly more negative than the measured ones. This layer's mean shift is negative from the blank and positive from the stack with no layer, so the calculation doesn't show which way it moves a threshold.", "threshold_shift_of_all_cells_V": {"mean": -0.218, "standard_error": 0.074, "cells": 124, "mean_from_the_stack_with_no_layer": 0.048}, "r2SCAN": {"vacuum_step_hafnia_less_silica_eV": -1.14, "slab_gap_eV": 2.912, "highest_filled_state_shares": {"O": 0.96, "Si": 0.0, "Hf": 0.04, "La": 0.0, "Sn": 0.0}, "lowest_empty_state_shares": {"O": 0.57, "Si": 0.01, "Hf": 0.02, "La": 0.01, "Sn": 0.39}, "threshold_shift_V": 0.19, "largest_force_left_eV_per_angstrom": 0.061, "dopants": {"La": {"effective_coordination_number": 5.87, "oxygen_bond_angstrom": 2.459, "share_of_its_oxygens_on_Si": 0.29, "share_of_its_oxygens_on_Hf": 0.64}, "Sn": {"effective_coordination_number": 4.84, "oxygen_bond_angstrom": 2.01, "share_of_its_oxygens_on_Si": 0.35, "share_of_its_oxygens_on_Hf": 0.58}}, "Si_O_Si_bridges": 43, "oxygens_on_one_Si": 10, "O_O_bonds": 0}, "structure_from_the_learned_potentials": {"cell_angstrom": [10.5, 10.5, 29.0], "elements": "O O O O Si O O Si O O O Si O O Si O O Si O O O O O O O O O O Si O Si O Si O O Si O Si O O O O Si O Si O O Si O O Si Si Si O O Si O O O O O Si Si O Si Si O Si Si Si O O O O O O O O O O Hf Hf Hf Hf Hf O Hf O O Hf Hf O O O O O O O O Hf O O O Hf Hf O Hf O O Hf Hf O Hf O O Hf O O O O O O Hf O O Hf Hf Hf O O Hf Hf Hf O Hf O O O O O O O O O O La Sn O O La O Sn O O O O O O Sn Sn O Sn O O O O Sn", "tags": "01000010101100001000110010110110011101110110101010101000111111100011011021212121222121112212122222112212122111122221211112211211211122221111122111111111111111111111111", "positions_angstrom": [[1.927, 1.31, 7.427], [6.408, 4.971, 10.039], [3.949, 4.829, 5.656], [0.362, 1.265, 5.306], [1.901, 1.433, 5.794], [4.692, 8.739, 5.172], [7.426, 6.166, 12.164], [2.369, 4.428, 5.786], [8.586, 1.551, 10.721], [0.579, 6.617, 7.229], [2.605, 8.304, 10.262], [6.658, 6.395, 10.761], [9.398, 4.539, 7.007], [5.057, 4.369, 7.856], [8.849, 8.543, 5.851], [2.846, 0.21, 5.28], [7.923, 3.394, 14.121], [0.757, 1.27, 8.543], [10.086, 7.746, 5.13], [2.122, 8.178, 5.65], [9.3, 3.984, 11.393], [0.0, 1.883, 12.362], [7.41, 8.107, 5.218], [7.438, 3.297, 8.232], [5.558, 2.529, 9.735], [5.612, 6.641, 6.465], [4.818, 7.768, 8.955], [3.124, 5.856, 9.692], [5.364, 5.053, 6.425], [1.35, 6.08, 11.554], [3.314, 2.865, 11.778], [6.166, 9.104, 7.29], [8.04, 3.655, 6.755], [2.421, 2.366, 13.063], [0.483, 5.09, 9.348], [8.762, 8.288, 9.086], [9.86, 1.13, 7.739], [1.101, 9.033, 10.191], [3.873, 1.399, 11.234], [0.366, 2.348, 9.717], [2.357, 2.89, 5.232], [8.158, 9.702, 9.699], [1.218, 6.137, 13.148], [6.804, 4.389, 5.944], [0.982, 1.738, 13.623], [1.598, 4.3, 7.241], [7.7, 5.406, 18.471], [5.981, 8.136, 5.982], [6.407, 0.563, 11.404], [1.528, 5.65, 5.031], [5.224, 1.118, 10.389], [9.491, 1.085, 6.152], [6.108, 3.829, 8.975], [8.904, 10.156, 5.7], [3.611, 9.394, 7.478], [0.962, 7.053, 5.712], [2.327, 3.691, 10.801], [10.309, 8.14, 9.637], [0.043, 5.149, 13.685], [1.161, 10.368, 9.28], [8.553, 9.89, 12.408], [8.013, 0.084, 11.058], [3.854, 7.238, 10.123], [8.875, 8.168, 7.425], [4.966, 9.235, 8.368], [0.256, 5.11, 7.745], [7.684, 7.218, 9.737], [9.852, 2.519, 11.016], [3.306, 9.262, 5.878], [1.8, 5.148, 10.303], [5.075, 10.468, 9.329], [8.444, 2.309, 5.931], [2.531, 6.597, 23.907], [0.818, 2.745, 14.874], [2.526, 1.348, 23.91], [9.221, 0.984, 16.273], [6.028, 9.037, 23.966], [3.526, 0.7, 17.682], [4.276, 1.387, 21.956], [0.654, 3.171, 18.821], [9.529, 5.226, 22.436], [4.279, 2.641, 23.54], [0.78, 7.889, 23.537], [2.426, 9.561, 18.264], [7.777, 7.89, 23.537], [8.096, 10.045, 18.448], [0.711, 6.906, 19.928], [8.408, 2.598, 18.427], [7.778, 1.39, 21.955], [0.779, 2.639, 23.538], [0.926, 1.476, 19.872], [2.529, 9.038, 23.969], [0.959, 0.229, 14.151], [0.78, 4.111, 22.149], [0.775, 1.389, 21.954], [2.529, 3.789, 23.967], [9.527, 6.594, 23.908], [7.776, 6.64, 21.953], [9.336, 9.023, 15.068], [4.983, 1.925, 16.663], [6.027, 6.596, 23.907], [9.529, 3.785, 23.961], [8.886, 7.751, 17.224], [2.531, 10.476, 22.441], [9.738, 9.807, 17.185], [6.028, 1.348, 23.91], [6.028, 5.226, 22.437], [9.535, 5.368, 20.344], [0.613, 5.748, 18.31], [7.935, 6.836, 19.889], [4.346, 1.51, 19.715], [7.778, 9.363, 22.15], [6.029, 10.476, 22.44], [9.529, 9.034, 23.961], [6.029, 3.788, 23.964], [9.501, 4.29, 18.496], [4.276, 6.638, 21.951], [6.207, 8.76, 16.215], [6.296, 7.917, 19.517], [2.588, 0.153, 20.184], [5.967, 5.579, 20.371], [4.278, 4.111, 22.15], [4.278, 7.888, 23.538], [2.173, 4.637, 16.662], [1.074, 8.592, 17.067], [7.779, 2.641, 23.538], [7.64, 1.219, 19.73], [8.189, 2.641, 16.149], [4.279, 9.361, 22.151], [2.486, 5.513, 20.286], [2.494, 4.26, 18.666], [4.306, 7.045, 19.764], [9.53, 10.476, 22.438], [0.782, 9.362, 22.151], [2.529, 5.226, 22.437], [7.778, 4.112, 22.149], [5.938, 0.102, 20.36], [4.309, 5.634, 18.395], [4.222, 3.119, 18.202], [9.543, 0.744, 20.369], [5.992, 0.916, 18.132], [9.529, 1.344, 23.91], [0.778, 6.637, 21.953], [6.391, 3.463, 16.92], [4.29, 8.663, 18.328], [6.028, 2.285, 13.383], [10.306, 9.349, 13.332], [0.81, 7.589, 13.752], [2.695, 2.688, 20.057], [0.247, 6.461, 16.089], [0.679, 0.24, 18.313], [8.664, 4.942, 13.095], [6.086, 2.736, 19.976], [9.41, 4.263, 16.527], [2.36, 8.004, 19.669], [4.148, 2.767, 15.037], [8.431, 6.249, 14.718], [2.517, 5.548, 13.932], [5.945, 4.334, 18.711], [6.17, 9.397, 18.145], [9.568, 7.976, 19.874], [7.774, 7.831, 15.58], [5.129, 6.976, 11.172], [0.797, 9.484, 11.678], [4.562, 3.662, 12.347], [6.496, 1.427, 15.396], [2.494, 3.818, 14.924]]}, "structure_after_r2SCAN": {"cell_angstrom": [10.5, 10.5, 29.0], "elements": "O O O O Si O O Si O O O Si O O Si O O Si O O O O O O O O O O Si O Si O Si O O Si O Si O O O O Si O Si O O Si O O Si Si Si O O Si O O O O O Si Si O Si Si O Si Si Si O O O O O O O O O O Hf Hf Hf Hf Hf O Hf O O Hf Hf O O O O O O O O Hf O O O Hf Hf O Hf O O Hf Hf O Hf O O Hf O O O O O O Hf O O Hf Hf Hf O O Hf Hf Hf O Hf O O O O O O O O O O La Sn O O La O Sn O O O O O O Sn Sn O Sn O O O O Sn", "tags": "01000010101100001000110010110110011101110110101010101000111111100011011021212121222121112212122222112212122111122221211112211211211122221111122111111111111111111111111", "positions_angstrom": [[1.927, 1.31, 7.427], [6.391, 4.944, 10.048], [3.949, 4.829, 5.656], [0.362, 1.265, 5.306], [1.901, 1.433, 5.794], [4.692, 8.739, 5.172], [7.419, 6.163, 12.148], [2.369, 4.428, 5.786], [8.621, 1.515, 10.732], [0.579, 6.617, 7.229], [2.593, 8.293, 10.256], [6.648, 6.378, 10.748], [9.398, 4.539, 7.007], [5.057, 4.369, 7.856], [8.849, 8.543, 5.851], [2.846, 0.21, 5.28], [7.945, 3.483, 14.178], [0.757, 1.27, 8.543], [10.086, 7.746, 5.13], [2.122, 8.178, 5.65], [9.272, 3.972, 11.422], [-0.004, 1.904, 12.402], [7.41, 8.107, 5.218], [7.438, 3.297, 8.232], [5.542, 2.496, 9.702], [5.612, 6.641, 6.465], [4.804, 7.757, 8.928], [3.11, 5.851, 9.667], [5.364, 5.053, 6.425], [1.368, 6.059, 11.564], [3.328, 2.867, 11.8], [6.166, 9.104, 7.29], [8.04, 3.655, 6.755], [2.425, 2.404, 13.083], [0.485, 5.076, 9.348], [8.751, 8.274, 9.086], [9.86, 1.13, 7.739], [1.09, 9.026, 10.182], [3.883, 1.397, 11.263], [0.375, 2.334, 9.737], [2.357, 2.89, 5.232], [8.131, 9.678, 9.706], [1.225, 6.148, 13.155], [6.804, 4.389, 5.944], [1.0, 1.759, 13.647], [1.598, 4.3, 7.241], [7.73, 5.569, 18.548], [5.981, 8.136, 5.982], [6.423, 0.568, 11.416], [1.528, 5.65, 5.031], [5.226, 1.106, 10.41], [9.491, 1.085, 6.152], [6.1, 3.811, 8.971], [8.904, 10.156, 5.7], [3.611, 9.394, 7.478], [0.962, 7.053, 5.712], [2.35, 3.681, 10.801], [10.295, 8.13, 9.641], [0.053, 5.162, 13.691], [1.148, 10.353, 9.259], [8.559, 9.853, 12.408], [8.019, 0.064, 11.067], [3.843, 7.23, 10.101], [8.875, 8.168, 7.425], [4.966, 9.235, 8.368], [0.256, 5.11, 7.745], [7.675, 7.186, 9.709], [9.854, 2.517, 11.039], [3.306, 9.262, 5.878], [1.806, 5.131, 10.306], [5.056, 10.428, 9.378], [8.444, 2.309, 5.931], [2.567, 6.793, 23.981], [0.84, 2.744, 14.921], [2.563, 1.544, 23.984], [9.237, 1.103, 16.338], [6.065, 9.233, 24.04], [3.554, 0.882, 17.771], [4.312, 1.583, 22.03], [0.674, 3.326, 18.909], [9.566, 5.422, 22.509], [4.315, 2.836, 23.614], [0.816, 8.085, 23.611], [2.462, 9.73, 18.34], [7.814, 8.086, 23.611], [8.143, 10.182, 18.524], [0.756, 7.064, 19.994], [8.454, 2.759, 18.484], [7.814, 1.586, 22.029], [0.815, 2.835, 23.612], [0.952, 1.631, 19.942], [2.566, 9.234, 24.043], [0.995, 0.241, 14.142], [0.817, 4.307, 22.223], [0.811, 1.585, 22.028], [2.565, 3.985, 24.041], [9.564, 6.79, 23.982], [7.812, 6.836, 22.027], [9.378, 9.122, 15.1], [5.004, 2.102, 16.746], [6.063, 6.792, 23.981], [9.565, 3.981, 24.035], [8.97, 7.85, 17.266], [2.567, 10.672, 22.514], [9.778, 9.933, 17.248], [6.065, 1.543, 23.984], [6.065, 5.422, 22.51], [9.578, 5.549, 20.403], [0.682, 5.888, 18.37], [7.984, 7.01, 19.962], [4.383, 1.682, 19.798], [7.815, 9.559, 22.224], [6.065, 10.672, 22.514], [9.566, 9.23, 24.035], [6.066, 3.984, 24.038], [9.535, 4.455, 18.55], [4.313, 6.833, 22.024], [6.28, 8.837, 16.314], [6.333, 8.079, 19.588], [2.619, 0.33, 20.259], [5.991, 5.747, 20.438], [4.315, 4.307, 22.224], [4.315, 8.084, 23.611], [2.2, 4.706, 16.703], [1.135, 8.737, 17.124], [7.815, 2.836, 23.612], [7.68, 1.385, 19.79], [8.221, 2.777, 16.221], [4.315, 9.557, 22.225], [2.526, 5.688, 20.353], [2.511, 4.413, 18.74], [4.339, 7.212, 19.834], [9.567, 10.672, 22.512], [0.819, 9.558, 22.225], [2.565, 5.422, 22.511], [7.814, 4.308, 22.222], [5.974, 0.283, 20.425], [4.335, 5.815, 18.453], [4.273, 3.293, 18.286], [9.575, 0.921, 20.439], [6.047, 1.064, 18.173], [9.565, 1.54, 23.984], [0.814, 6.833, 22.027], [6.42, 3.638, 16.986], [4.331, 8.838, 18.41], [6.063, 2.322, 13.43], [10.323, 9.375, 13.336], [0.822, 7.612, 13.735], [2.729, 2.864, 20.12], [0.339, 6.594, 16.132], [0.696, 0.378, 18.389], [8.675, 5.0, 13.116], [6.133, 2.906, 20.033], [9.448, 4.416, 16.588], [2.393, 8.181, 19.742], [4.145, 2.843, 15.088], [8.472, 6.378, 14.696], [2.51, 5.577, 13.973], [5.975, 4.514, 18.778], [6.214, 9.553, 18.214], [9.62, 8.141, 19.931], [7.832, 7.92, 15.637], [5.119, 6.968, 11.148], [0.79, 9.5, 11.664], [4.585, 3.659, 12.353], [6.524, 1.592, 15.482], [2.474, 3.859, 14.973]]}, "run_times": ["melt and quench of 2 cells with the learned potential PET-MAD, 64 runs (167 atoms): 2,199 to 6,487 s each on 4 vCPUs (AMD EPYC, Intel Xeon).", "r²SCAN relaxation, 127 runs (167 atoms): 126 to 1,233 s each on 16 vCPUs (AMD EPYC, Intel Xeon).", "HSE06 single point, 4 runs (167 atoms): 661 to 1,401 s each on 16 vCPUs (AMD EPYC, Intel Xeon)."]}